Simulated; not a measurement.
{"formula": "Ca3Rh7Zn2", "space_group": "R-3m", "property": "plasma frequency and Fermi velocity", "method": {"name": "r²SCAN", "program": "The DFT code and BoltzTraP2 26.3.1", "known_error": "In our tests on 28 metals, its plasma frequencies missed the measured ones by 13% in the median and were mostly too high, most of all in the magnets Fe and FeSn, at 1.7 and 2.6 times the measured."}, "notes": ["BoltzTraP2 interpolated the bands from 826 irreducible k-points. The sums over the Fermi surface are at 300 K, without spin–orbit coupling. The plasma frequency is Drude's, unscreened. All electrons are taken to have one mean free path λ, which isn't calculated. Correlations that make electrons heavier are left out."], "structure": {"cell": {"a": 5.346, "c": 24.859}, "sites": [["Ca", "3a", 0, 0, 0], ["Ca", "6c", 0, 0, 0.1401], ["Rh", "3b", 0, 0, 0.5], ["Rh", "18h", 0.1642, 0.8358, 0.2508], ["Zn", "6c", 0, 0, 0.3348]], "relaxed_in": "r²SCAN", "starting_structure": "a calculated one from the Alexandria database"}, "values": {"plasma_frequency_eV": 3.25, "rms_fermi_velocity_1e5_m_per_s": 3.15, "resistivity_times_mean_free_path_1e-16_ohm_m2": 16.0, "lowest_plasma_frequency_eV": 1.79, "highest_plasma_frequency_eV": 3.77, "resistivity_times_mean_free_path_along_best_axis_1e-16_ohm_m2": 11.9, "resistivity_times_mean_free_path_along_worst_axis_1e-16_ohm_m2": 50.0}, "ground_state": {"method": "r²SCAN", "program": "dft", "energy_above_hull_meV_per_atom": 11, "magnetic_order": "none"}, "notes_on_the_results": {"notes": ["The plasma frequency is 3.77 eV in the ab plane and 1.79 along c, with a root mean square of 3.25. On their own k-mesh, these sums have 0.69 states per eV and atom at the Fermi level.", "The resistivity times λ is 11.9 × 10⁻¹⁶ Ω m² in the ab plane and 50.0 along c, with a harmonic mean of 16.0."]}, "run_times": {"this_property": ["r²SCAN single point with band energies (12 atoms, 256 k-points, bands at 48 k-points): 19 s on 4 vCPUs (AMD EPYC).", "r²SCAN single point with band energies, 6 runs (12 atoms, 256 k-points): from 11 s (bands at 132 k-points) to 26 s (bands at 826 k-points) on 16 vCPUs (AMD EPYC), summing to 2.3 min.", "BoltzTraP2, band interpolation and Boltzmann transport, 4 runs (12 atoms): from 5 s (16 bands, 48 irreducible k-points) to 11 s (15 bands, 826 irreducible k-points) on 4 vCPUs (AMD EPYC), summing to 27 s.", "Together these used 40 vCPU-minutes."]}}